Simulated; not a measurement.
{"formula": "TiV2Ir", "space_group": "Ama2", "property": "orbital make-up of the electronic states", "method": {"name": "r²SCAN, with Löwdin's projections of the states", "program": "our DFT code", "known_error": "In our tests on 61 crystals, our DFT code and VASP agreed within 0.05 eV on a centre and 1 point on a share nine times in ten, but another choice of orbitals often changes a share by 10 to 60% of itself, and typically moves a centre by 0.1 eV, or by 0.3 for an early metal's d and 0.7 for a metal's p."}, "notes": ["Our DFT code projects the states on free atoms' orbitals, made orthogonal by Löwdin's method, and our own script averages over energy, so counts and shares are approximate.", "A shell's centre is the mean energy of the middle 80% of its filled states, over all its element's atoms, and its marks are the means around their 10% and 90% points. Its count includes its share of the bonds, so a formally empty shell has one too.", "Energies are from the Fermi level, and states are counted down to −12 eV, or −17 for Ti 3d and V 3d. A shell may have gaps between its marks, so its centre is a mean and needn't be a level. Weight in a distant band can pull a mark far out, and the centre too.", "Densities of states are of both spins, and are converged to about 5%, except beside narrow peaks and in dips. Those at the Fermi level are averaged over about 0.1 eV, so beside a steep edge they take in its tail.", "The rest of the states lies in shells that aren't named, such as most elements' outer s, or in no orbital, as between the atoms. Most metals' empty p shells aren't projected on, so their neighbours' counts and shares take in part of that weight.", "These states are calculated without spin–orbit coupling, which would split Ir 5d."], "caution": "The crystal's structure or ground state is in some doubt; see the notes after the results.", "values": {"filled_shells": {"Ti 3d": {"electrons_per_atom": 3.0, "centre_eV": -1.81, "lower_mark_eV": -4.4, "upper_mark_eV": -0.4}, "V 3d": {"electrons_per_atom": 3.9, "centre_eV": -1.66, "lower_mark_eV": -4.2, "upper_mark_eV": -0.4}, "Ir 5d": {"electrons_per_atom": 7.9, "centre_eV": -3.65, "lower_mark_eV": -4.5, "upper_mark_eV": -1.9}}, "states_at_the_fermi_level_per_eV_per_atom": 0.73, "mean_states_per_eV_per_atom_in_ranges_from_the_fermi_level": {"−1.5 to 0 eV": 1.4, "−0.3 to 0 eV": 0.79, "0 to 0.3 eV": 0.61, "0 to 1.5 eV": 1.01}, "shares_at_the_fermi_level_percent": {"V 3d": 58, "Ti 3d": 21, "Ir 5d": 10, "the rest": 12}, "states_at_the_fermi_level_per_eV_per_atom_of_its_element": {"Ti 3d": 0.61, "V 3d": 0.84, "Ir 5d": 0.28}}, "structure": {"cell": {"a": 4.813, "b": 6.847, "c": 6.855}, "sites": [["Ti", "4b", 0.25, 0.1253, 0], ["V", "4a", 0, 0, 0.3724], ["V", "4b", 0.25, 0.3733, 0.2485], ["Ir", "4b", 0.25, 0.2461, 0.6238]], "relaxed_in": "r²SCAN", "starting_structure": "a calculated one from the Open Quantum Materials Database"}, "ground_state": {"method": "r²SCAN", "program": "our DFT code", "energy_above_hull_meV_per_atom": 42, "magnetic_order": "antiferromagnetic"}, "notes_on_the_results": {"notes": ["Within 1.5 eV of the Fermi level the density of states, per eV and atom and averaged over about 0.1 eV, is highest (2.17) at −1.20 eV. It stays above half of that from −1.48 to −0.43 eV. Within 1.5 eV of the Fermi level it is lowest (0.51) at +0.30 eV.", "The remaining notes are on the crystal's structure and ground state.", "DFT often gives a metal weak moments that the real one lacks, so this one's may not be real."]}, "run_times": {"this_property": ["Our DFT code, r²SCAN single point with density of states (16 atoms, 200 k-points, 1,400-point k-mesh for the density of states, spin-polarised): 2.6 min on 16 vCPUs (AMD EPYC)."]}}